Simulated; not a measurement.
{"formula": "NiSbAs", "space_group": "Pmn2_1", "property": "band gap", "method": {"name": "HSE06, without phonons or spin–orbit coupling, but for the values that name the coupling", "program": "dft", "known_error": "In our tests HSE06 closed several narrow gaps, of up to 0.3 eV, and an optical one of 0.75 eV. A zero can also be false where the real crystal has a lower symmetry."}, "structure": {"cell": {"a": 3.714, "b": 6.039, "c": 4.986}, "sites": [["Ni", "2a", 0, 0.2324, 0], ["Sb", "2a", 0, 0.6218, 0.1961], ["As", "2a", 0, 0.8906, 0.7718]], "relaxed_in": "r²SCAN", "starting_structure": "a calculated one from the Open Quantum Materials Database"}, "values": {"band_gap_eV": 0.0, "band_gap_with_spin_orbit_eV": 0.0}, "ground_state": {"method": "r²SCAN", "program": "dft", "energy_above_hull_meV_per_atom": 16, "band_gap_eV": 0.0, "band_gap_with_spin_orbit_eV": 0.0, "magnetic_order": "none"}, "notes_on_the_results": {"notes": ["When HSE06 is made self-consistent with spin–orbit coupling, there is still no gap.", "The remaining notes are on the crystal's structure and ground state.", "Another structure of this formula, one from Alexandria in space group Pmn2_1 too but with its atoms arranged differently, lies 5 meV per atom below the crystal."]}, "run_times": {"this_property": ["HSE06 single point with band energies (6 atoms, 180 k-points, bands at 9 k-points): 31 s on 16 vCPUs (AMD EPYC).", "r²SCAN+SOC single point with band energies (6 atoms, 240 k-points, with a search for the band edges over many further k-points): 19 s on 16 vCPUs (Intel Xeon).", "HSE06+SOC single point with band energies (6 atoms, 180 k-points, bands at 4 k-points): 4.1 min on 16 vCPUs (AMD EPYC).", "Together these used 79 vCPU-minutes."]}}